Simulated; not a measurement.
{"reaction": "W(nPr)Cl5 → WCl5 + nPr", "what": "Loss of nPr from pentachloro(propyl)tungsten as a radical, in the gas", "ligands": {"nPr": "propyl"}, "about": "Each species is calculated as one uncharged molecule in vacuum, in its lowest form found, whatever its form in a real solid, liquid or vapour. Molecules are chosen to fill series, and some have never been made.", "series": ["Loss of X from WCl5X as a radical, in the gas"], "method": {"program": "The DFT code, in Gaussian basis sets, with all electrons and scalar relativity (X2C).", "structures": "Shapes, conformers and spins were searched with the learned potential OrbMol-v2. The lowest few of each spin were then relaxed in PBE0-D3(BJ), which also gave the harmonic vibrations. That used x2c-TZVPPall on C and H, and the energies' basis on other atoms.", "energies": "Single points on those structures, each with a search for lower electronic states, in x2c-TZVPPall (quadruple zeta from K on) with added diffuse functions, and with no counterpoise correction. Open shells are unrestricted, and so is a singlet where that lowers it. Each species has the spin that is lowest in ωB97M-V, which is the main method. ωB97M(2) is a double hybrid. Its second-order term can fail badly for a partly filled d shell, above all in the first row.", "CCSD(T)": "On restricted Hartree–Fock orbitals, in x2c-TZVPPall, plus MP2's change on going to x2c-QZVPPall with added diffuse functions. Hf to Hg instead have cc-pwCVTZ-PP and cc-pwCVQZ-PP, with core potentials. The valence is correlated, with any shells just under it, and the rest is frozen. It isn't extrapolated to a complete basis.", "thermal_terms": "An ideal gas at 1 bar, of rigid rotors with PBE0-D3(BJ)'s unscaled harmonic vibrations. The entropy of modes under about 100 cm⁻¹ is damped by Grimme's formula. Only one conformer counts, so entropies and free energies of floppy molecules are rough. All the methods share these terms, and the spin–orbit shift.", "charges_and_bond_orders": "Intrinsic charges and spin populations come from the DFT code's own form of intrinsic atomic orbitals, and bond orders are Wiberg–Mayer indices in similar orbitals.", "spin_orbit_coupling": "Its shift is that of self-consistent two-component PBE0, in a triple-zeta basis with spin–orbit core potentials on heavy atoms. A light degenerate radical has its first-order lowering instead, and a free F, Cl or Br atom has its hydride's shift plus that lowering (an atom's from the DFT code's built-in PBE atom)."}, "check_against_measurements": "On 30 measured transition metals' bond enthalpies (nearly all to F, Cl or methyl, and none of them to Zr or Hf), ωB97M-V is off by a mean of 18 kJ/mol (4.8%), and passes the marks that were set beforehand. Its changes between like molecules are 23% off, and 47 of the 49 clear ones have the right sign. The other methods' mean errors are PBE0-D3(BJ) 3.7%, r²SCAN-D4 6.2%, ωB97M(2) 5.3%, CCSD(T) 3.8% on 25. CCSD(T)'s leaves out 1 case with a free Cu atom or opposed spins, withheld by a rule made after this check showed that such values can be far off.", "check_of_the_search": "Of 139 random reactions that were searched again, with 2.5 times the effort and other random starts, 0 of 263 species and 2 of 32 saddles came out over 4 kJ/mol lower. The largest fall in a barrier was 41 kJ/mol (13%). The reaction enthalpies moved by a mean of 0.1 kJ/mol (0.04%). That leaves out 1 whose repeat hadn't ended.", "doubts": ["WCl5 has a degenerate ground state, whose spin–orbit lowering (about 13 kJ/mol to first order) is treated only roughly, and may be missed in part or wholly. Every method shares that error."], "products_less_reactants": {"enthalpy_at_298_K_kJ_per_mol": {"ωB97M-V": 89.3, "PBE0-D3(BJ)": 93.1, "r²SCAN-D4": 89.9, "ωB97M(2)": 116.9, "CCSD(T)": 109.9}, "agreement": "The 5 values agree on its sign. They span 28 kJ/mol, or 31% of ωB97M-V's.", "its_parts_kJ_per_mol": {"ωB97M-V electronic energy": 109.3, "spin–orbit shift": -8.6, "PBE0-D3(BJ) zero-point energy": -16.1, "heating to 298 K": 4.6}, "PBE0-D3(BJ)_entropy_at_298_K_J_per_mol_K": 204, "ωB97M-V_Gibbs_energy_at_1_bar_kJ_per_mol": {"298 K": 28, "500 K": -12, "700 K": -52}, "D3(BJ)_dispersion's_part_of_PBE0's_value_kJ_per_mol": 24.2}, "the_broken_bond_in_PBE0-D3(BJ)": {"ligand": "nPr", "distances_Å": {"W–C": 2.174}, "bond_order": 0.79, "relaxed_force_constant_N_per_m": 166, "ligand's_intrinsic_charge_e": 0.05, "ligand's_Bader_charge_e": -0.02, "electronic_energy_to_part_the_unrelaxed_fragments_kJ_per_mol": 235, "their_relaxation_afterwards_kJ_per_mol": {"the rest": -98, "the ligand": -24}}, "ceilings_on_the_rate": {"method": "A rough ceiling, as no path was searched: the equilibrium constant, times the rate at which the two products would rejoin if every collision of hard spheres 5 Å across did so, and at most kT/h. A barrier to rejoining, a change of spin or the need to line up makes the real rate lower, perhaps by powers of ten. It's the forward rate alone, in the high-pressure limit, so a small molecule at a reactor's pressure can be far slower, and a surface far faster. The rates aren't checked against measurements, and an error of 10 kJ/mol changes one 8-fold at 300 °C. The methods share their entropies, whose error can be tenfold too, and isn't in the spread.", "200 °C": {"log10_of_the_rate_per_s": {"ωB97M-V": 10.5, "PBE0-D3(BJ)": 10.1, "r²SCAN-D4": 10.5, "ωB97M(2)": 7.5, "CCSD(T)": 8.3}, "spread_across_methods_in_powers_of_ten": 3.1, "in_ωB97M-V": {"set_by": "the products' parting", "ΔH_kJ_per_mol": 89, "log10_of_the_prefactor_of_exp(−ΔH/RT)_per_s": 20.3}}, "300 °C": {"log10_of_the_rate_per_s": {"ωB97M-V": 12.2, "PBE0-D3(BJ)": 11.8, "r²SCAN-D4": 12.1, "ωB97M(2)": 9.7, "CCSD(T)": 10.3}, "spread_across_methods_in_powers_of_ten": 2.5, "in_ωB97M-V": {"set_by": "the products' parting", "ΔH_kJ_per_mol": 88, "log10_of_the_prefactor_of_exp(−ΔH/RT)_per_s": 20.2}}, "400 °C": {"log10_of_the_rate_per_s": {"ωB97M-V": 13.1, "PBE0-D3(BJ)": 13.0, "r²SCAN-D4": 13.1, "ωB97M(2)": 11.2, "CCSD(T)": 11.7}, "spread_across_methods_in_powers_of_ten": 2.0, "at the cap that kT/h sets": ["ωB97M-V", "r²SCAN-D4"]}}, "species": [{"species": "W(nPr)Cl5", "name": "pentachloro(propyl)tungsten", "formula": "C3H7Cl5W", "spin": "singlet", "starts_relaxed": {"by the learned potential": 32, "by DFT, until clearly higher": 3}, "in_PBE0-D3(BJ)": {"bonds_to_the_centre": [{"ligand": "nPr", "count": 1, "distances_Å": {"W–C": 2.174}, "bond_order": 0.79, "relaxed_force_constant_N_per_m": 166, "ligand's_intrinsic_charge_e": 0.05}, {"ligand": "Cl", "count": 1, "distances_Å": {"W–Cl": 2.355}, "bond_order": 0.74, "relaxed_force_constant_N_per_m": 168, "ligand's_intrinsic_charge_e": -0.36}, {"ligand": "Cl", "count": 3, "distances_Å": {"W–Cl": 2.27}, "bond_order": 0.96, "relaxed_force_constant_N_per_m": 235, "ligand's_intrinsic_charge_e": -0.23}, {"ligand": "Cl", "count": 1, "distances_Å": {"W–Cl": 2.372}, "bond_order": 0.78, "relaxed_force_constant_N_per_m": 171, "ligand's_intrinsic_charge_e": -0.33}], "angles_degrees": {"C–W–Cl": [73, 83, 84, 125, 151], "Cl–W–Cl": [78, 84, 88, 89, 93, 95, 98, 100, 161, 162]}, "centre's_charge_e": {"intrinsic": 1.3, "Bader": 2.39}, "dipole_moment_D": 4.4, "highest_filled_level_eV": -7.68, "orbital_gap_eV": 3.27, "zero_point_energy_kJ_per_mol": 264.7, "entropy_at_298_K_J_per_mol_K": 489, "strongest_harmonic_infrared_bands_[cm⁻¹,km/mol]": [[326, 104], [378, 192], [394, 34], [2536, 70], [3064, 17]], "atoms_Å": "W 0.000 0.000 0.000; C 2.627 0.302 -2.642; C 1.154 0.205 -2.289; C 0.689 -1.100 -1.744; H 3.256 0.003 -1.804; H 2.837 -0.368 -3.477; H 2.899 1.316 -2.934; H 0.983 1.037 -1.518; H 0.494 0.558 -3.082; H -0.130 -1.577 -2.264; H 1.473 -1.803 -1.493; Cl 0.253 2.323 0.300; Cl -1.785 0.421 -1.338; Cl -0.538 -2.279 0.377; Cl 2.144 -0.249 0.698; Cl -1.065 0.092 2.006"}}, {"species": "WCl5", "name": "tungsten pentachloride", "formula": "Cl5W", "spin": "doublet", "⟨S²⟩_in_ωB97M-V": 0.755, "starts_relaxed": {"by the learned potential": 16, "by DFT, until clearly higher": 6}, "in_PBE0-D3(BJ)": {"bonds_to_the_centre": [{"ligand": "Cl", "count": 2, "distances_Å": {"W–Cl": 2.3}, "bond_order": 0.88, "relaxed_force_constant_N_per_m": 226, "ligand's_intrinsic_charge_e": -0.32}, {"ligand": "Cl", "count": 2, "distances_Å": {"W–Cl": 2.233}, "bond_order": 1.04, "relaxed_force_constant_N_per_m": 250, "ligand's_intrinsic_charge_e": -0.21}, {"ligand": "Cl", "count": 1, "distances_Å": {"W–Cl": 2.219}, "bond_order": 1.07, "relaxed_force_constant_N_per_m": 264, "ligand's_intrinsic_charge_e": -0.18}], "angles_degrees": {"Cl–W–Cl": [89, 91, 116, 122, 177]}, "centre's_charge_e": {"intrinsic": 1.24, "Bader": 2.3}, "centre's_intrinsic_spin_population": 0.86, "dipole_moment_D": 0.67, "highest_filled_level_eV": -6.97, "orbital_gap_eV": 2.32, "zero_point_energy_kJ_per_mol": 17.0, "entropy_at_298_K_J_per_mol_K": 407, "strongest_harmonic_infrared_bands_[cm⁻¹,km/mol]": [[120, 22], [369, 156], [397, 149], [417, 9], [426, 81]], "atoms_Å": "W 0.000 0.000 0.000; Cl 0.737 0.326 -2.154; Cl -2.106 0.159 -0.725; Cl -0.787 -0.233 2.148; Cl 1.057 -1.947 0.122; Cl 0.979 1.917 0.596"}}, {"species": "nPr", "name": "propyl radical", "formula": "C3H7", "smiles": "[CH2]CC", "spin": "doublet", "⟨S²⟩_in_ωB97M-V": 0.753}], "run_times": ["search over shapes, conformers and spins, with the learned potential OrbMol-v2, 3 runs (6 to 16 atoms): 15 to 187 s each on 4 vCPUs (AMD EPYC).", "PBE0-D3(BJ) relaxations and vibrations, in the DFT code (16 atoms): 786 s on 8 vCPUs (AMD EPYC).", "single points in four functionals, with PBE0's charges and bond orders, in the DFT code (16 atoms): 453 s on 8 vCPUs (AMD EPYC).", "PBE0-D3(BJ) relaxations and vibrations, in the DFT code, 2 runs (6 to 10 atoms): 15 to 1,772 s each on 4 vCPUs (AMD EPYC).", "single points in four functionals, with PBE0's charges and bond orders, in the DFT code, 2 runs (6 to 10 atoms): 35 to 186 s each on 4 vCPUs (AMD EPYC).", "PBE0 single points without and with spin–orbit coupling, in the DFT code (16 atoms): 62 s on 8 vCPUs (AMD EPYC).", "CCSD(T) in a triple-zeta basis, and MP2 in a quadruple-zeta one, in the DFT code (16 atoms): 947 s on 32 vCPUs (AMD EPYC).", "PBE0 single points without and with spin–orbit coupling, in the DFT code, 2 runs (6 to 10 atoms): 13 to 89 s each on 4 vCPUs (AMD EPYC).", "CCSD(T) in a triple-zeta basis, and MP2 in a quadruple-zeta one, in the DFT code (6 atoms): 639 s on 16 vCPUs (AMD EPYC).", "CCSD(T) in a triple-zeta basis, and MP2 in a quadruple-zeta one, in the DFT code (10 atoms): 22 s on 8 vCPUs (AMD EPYC).", "PBE0-D3(BJ) single points of the two unrelaxed fragments, in the DFT code (6 atoms): 36 s on 8 vCPUs (AMD EPYC)."]}